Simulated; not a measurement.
{"formula": "Ti3Fe", "space_group": "Cmcm", "property": "a calculation that gave no result", "of": {"calculation": "the spins' linear response", "settings": {"transition": "Néel", "functional": "r2SCAN"}}, "method": {"name": "the spins' linear response, for the crystal as relaxed in r²SCAN", "program": "dft"}, "notes": ["The remaining notes are on the crystal's structure and ground state.", "r²SCAN puts the magnetic metals Cr, Fe and Co too low in energy beside many of their compounds, so one that has been made can seem unstable, most of all where that element is among its competing phases.", "r²SCAN can give a metal moments that are too large, or that the real one lacks, and can choose the wrong order."], "structure": {"cell": {"a": 3.013, "b": 10.16, "c": 8.173}, "sites": [["Ti", "4c", 0, 0.0645, 0.25], ["Ti", "8f", 0, 0.366, 0.0583], ["Fe", "4c", 0, 0.7602, 0.25]], "relaxed_in": "r²SCAN", "starting_structure": "a calculated one from the Alexandria database"}, "ground_state": {"method": "r²SCAN", "program": "dft", "energy_above_hull_meV_per_atom": 98, "magnetic_order": "antiferromagnetic"}, "notes_on_the_results": {"notes": ["The calculation in r²SCAN gave no ordering temperature. The response couldn't be completed, as happens where a moment dies on the finer mesh or the state is unstable, so there are no values.", "The remaining notes are on the crystal's structure and ground state.", "Another structure of this formula, one from Alexandria in space group Immm, lies 62 meV per atom below the crystal."]}, "run_times": {"this_calculation": ["r²SCAN single point (16 atoms, 56 k-points, spin-polarised, light settings): 22 s on 4 vCPUs (Intel Xeon).", "r²SCAN single point with exchange couplings, stopped by an error (16 atoms, 384 k-points, spin-polarised): 4.0 min on 16 vCPUs (AMD EPYC).", "Together these used 65 vCPU-minutes."]}}